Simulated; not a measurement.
{"material": "amorphous La₄₇Hf₃₀Al₂₃ oxide", "family": "amorphous high-κ oxides", "design": {"base": "La", "second": "Hf", "second_percent": 30, "third": "Al", "third_percent": 23, "fourth": null, "fourth_percent": 0, "nitrogen": 0}, "nominal_atomic_percent": {"Al": 8.68, "Hf": 11.32, "La": 17.74, "O": 62.26}, "method": "One cell of this glass, which learned potentials quenched from the melt and DFT then relaxed. One cell's values scatter about the glass's. Springs kept the hot anions from pairing. So fast a quench leaves more disorder than a real glass has, and the composition may really crystallise or unmix. VASP then calculated the cells in r²SCAN+rVV10 at one k-point, without spin. A cell counts as relaxed if no force is over 0.15 eV/Å. A learned potential proposes how the ions follow a strain or a field, and directions in which it slides are pinned. That can leave one cell's modulus a fifth too high. The moduli are Voigt's averages, an upper bound. Neighbours are counted within 1.32 times the cation's usual distance to its three nearest anions, and their means are over the cations. The mean bond length averages each kind of bond's median. The formation energy is from the elements' crystals and molecules, whose runs had their own cutoff and k-meshes, with no correction. The electrons' responses are plain r²SCAN's. The spectrum is of independent electrons on a finer mesh, with the empty bands raised by HSE06's shift. Tauc's line is fitted where α is 30,000 to 200,000 per cm, and no gap is given where it ends well below the cells' lowest transitions. The index is at 633 nm, from ε∞ in a finite field, with that spectrum's dispersion.", "check_against_measurements": {"summary": "Against measurements on dense films and bulk glasses of oxides and oxynitrides, this method's mean error, and its root-mean-square error in a change, were: density 1% low and 5% (45 cases); Young's modulus 18% low and 21% (29 cases); index 1% high and 3% (34 cases); dielectric constant κ 3% low and 37% (76 cases); Tauc gap 13% low and 23% (31 cases, and 1 with no value). Over amorphous materials of all sorts, they were 1% high and 2% for 50 bond lengths, and 1% high and 13% for 53 coordination numbers. No formation energy or thermal conductivity was compared.", "properties": {"density": {"bar": "met", "least_change_taken_as_resolved": "12%"}, "Young's modulus": {"bar": "missed, with an error in a change of 21% (23% among films), against a bar of 11% and 64% for predicting no change", "least_change_taken_as_resolved": "26%"}, "refractive index": {"bar": "missed, with an error in a change of 4.1% among films, against a bar of 3.5% and 19% for predicting no change", "least_change_taken_as_resolved": "7%"}, "dielectric constant κ": {"bar": "missed, with an error in a change of 37% (45% among films), against a bar of 15% and 90% for predicting no change", "least_change_taken_as_resolved": "57%"}, "Tauc gap": {"bar": "missed, with an error in a change of 23%, against a bar of 9% and 39% for predicting no change", "least_change_taken_as_resolved": "26%"}, "mean bond length": {"bar": "missed, with an error in a change of 2.7% among films, against a bar of 2% and 22% for predicting no change", "least_change_taken_as_resolved": "4%"}, "mean coordination number": {"bar": "missed, with an error in a change of 13% (15% among films), against a bar of 10% and 69% for predicting no change", "least_change_taken_as_resolved": "17%"}}}, "known_limit": "In the comparison with measurements, five of nine films with much La or Zr had a calculated κ of 1.6 to 1.8 times the measured one, though two of LaLuO₃ had a third too little. So a rise in κ that comes from adding either may not be real.", "atoms_in_the_cell": {"Al": 9, "Hf": 11, "La": 17, "O": 61}, "density_g_per_cm3": 6.714, "youngs_modulus_gpa": 112.515, "mean_coordination": 6.324, "mean_bond_length_angstrom": 2.265, "formation_energy_ev_per_atom": -3.651, "static_dielectric_constant": 21.313, "refractive_index": 2.0, "tauc_gap_ev": 5.544, "bulk_modulus_gpa": 104.32, "shear_modulus_gpa": 42.612, "electronic_dielectric_constant": 3.895, "hse06_gap_between_levels_at_gamma_ev": 5.41, "failures": [], "structure_from_the_learned_potential": {"cubic_cell_side_angstrom": 11.126, "positions_angstrom": {"Al": [[1.041, 9.049, 1.386], [6.788, 7.116, 9.841], [9.493, 8.335, 5.138], [6.647, 9.731, 9.38], [9.486, 11.056, 8.989], [0.407, 9.107, 7.021], [1.312, 6.139, 0.599], [10.882, 10.601, 3.071], [4.531, 0.694, 10.21]], "Hf": [[5.084, 1.162, 4.344], [10.753, 1.55, 0.516], [10.134, 6.448, 2.679], [6.113, 8.989, 6.492], [3.978, 5.587, 11.091], [5.904, 3.831, 9.575], [9.842, 3.273, 8.38], [2.775, 9.351, 4.818], [2.856, 6.648, 3.174], [5.1, 4.11, 2.422], [7.929, 10.658, 4.048]], "La": [[7.05, 1.287, 0.943], [4.643, 4.643, 5.916], [6.626, 7.158, 3.518], [1.18, 3.573, 3.047], [4.713, 8.989, 0.946], [0.712, 5.588, 5.962], [1.906, 3.291, 9.573], [8.811, 9.071, 0.915], [7.995, 5.757, 7.075], [2.614, 0.615, 1.992], [8.704, 4.611, 0.394], [1.573, 10.292, 9.665], [8.32, 3.236, 3.919], [3.543, 7.222, 8.137], [7.085, 1.514, 7.141], [10.773, 7.096, 9.332], [10.994, 1.262, 5.855]], "O": [[6.307, 4.657, 4.069], [9.846, 4.406, 2.659], [0.292, 3.471, 5.1], [10.429, 9.855, 8.151], [2.701, 5.405, 6.978], [8.146, 10.668, 10.109], [6.965, 3.547, 1.817], [4.079, 8.305, 3.385], [5.189, 2.327, 5.9], [1.356, 2.384, 0.933], [6.249, 5.614, 10.559], [10.655, 3.355, 10.268], [6.158, 10.804, 5.306], [10.311, 5.213, 7.89], [10.711, 6.061, 0.612], [4.007, 4.624, 9.282], [6.034, 6.935, 5.872], [1.859, 5.967, 10.072], [2.212, 7.414, 4.983], [0.563, 2.662, 7.804], [4.791, 6.149, 1.902], [8.453, 6.723, 9.393], [8.632, 1.147, 5.147], [7.988, 3.543, 9.485], [8.584, 3.597, 6.555], [2.007, 7.504, 1.475], [10.825, 0.591, 9.937], [2.57, 9.861, 0.578], [1.33, 10.219, 6.061], [10.595, 8.43, 2.318], [4.239, 7.431, 10.38], [6.794, 1.194, 3.257], [9.24, 1.306, 7.932], [6.173, 4.479, 7.701], [8.293, 6.759, 1.789], [9.99, 9.934, 4.551], [3.536, 0.003, 4.134], [3.453, 4.859, 3.878], [0.854, 5.901, 3.414], [10.529, 7.799, 6.433], [1.501, 8.312, 8.172], [5.773, 1.798, 9.584], [9.171, 6.712, 4.469], [0.205, 8.728, 10.862], [0.281, 10.867, 1.29], [2.45, 4.995, 1.311], [9.076, 2.296, 1.117], [6.22, 7.99, 8.373], [1.474, 9.74, 3.15], [7.8, 8.844, 5.246], [0.359, 1.148, 3.538], [9.092, 10.944, 2.382], [4.817, 0.409, 0.843], [4.126, 9.053, 6.425], [7.043, 10.331, 7.753], [6.957, 9.353, 2.586], [2.894, 1.161, 9.848], [6.794, 8.568, 10.825], [4.973, 10.219, 9.682], [4.784, 3.706, 0.416], [4.152, 2.417, 3.008]]}}, "structure_relaxed_by_dft": {"cubic_cell_side_angstrom": 11.109, "positions_angstrom": {"Al": [[1.061, 9.029, 1.391], [6.617, 7.097, 9.878], [9.474, 8.327, 5.135], [6.627, 9.708, 9.345], [9.417, 11.055, 8.974], [0.386, 9.123, 7.022], [1.331, 6.162, 0.586], [10.866, 10.56, 3.048], [4.507, 0.626, 10.168]], "Hf": [[5.083, 1.158, 4.306], [10.693, 1.53, 0.631], [10.132, 6.441, 2.684], [6.11, 9.008, 6.474], [3.978, 5.54, 11.041], [5.887, 3.771, 9.563], [9.833, 3.247, 8.405], [2.768, 9.363, 4.827], [2.859, 6.659, 3.187], [5.066, 4.114, 2.416], [7.912, 10.64, 4.0]], "La": [[7.024, 1.314, 0.86], [4.653, 4.652, 5.923], [6.616, 7.128, 3.527], [1.228, 3.579, 3.039], [4.727, 8.949, 0.965], [0.718, 5.593, 5.961], [1.875, 3.258, 9.635], [8.806, 9.034, 0.893], [7.981, 5.767, 7.116], [2.634, 0.604, 1.962], [8.676, 4.64, 0.374], [1.465, 10.315, 9.692], [8.312, 3.21, 3.812], [3.536, 7.279, 8.113], [7.083, 1.574, 7.097], [10.713, 7.093, 9.314], [10.961, 1.289, 5.822]], "O": [[6.294, 4.655, 4.04], [9.88, 4.413, 2.657], [0.391, 3.461, 5.12], [10.408, 9.853, 8.186], [2.716, 5.465, 6.966], [8.088, 10.673, 10.102], [6.925, 3.581, 1.768], [4.098, 8.301, 3.4], [5.193, 2.346, 5.842], [1.348, 2.36, 0.933], [6.283, 5.499, 10.57], [10.611, 3.364, 10.308], [6.16, 10.795, 5.273], [10.311, 5.205, 7.925], [10.715, 6.075, 0.61], [3.996, 4.552, 9.244], [5.993, 6.919, 5.886], [1.957, 6.04, 10.067], [2.188, 7.433, 4.983], [0.57, 2.618, 7.847], [4.769, 6.141, 1.882], [8.367, 6.713, 9.441], [8.618, 1.169, 5.091], [7.964, 3.424, 9.49], [8.612, 3.605, 6.579], [2.044, 7.5, 1.48], [10.684, 0.617, 10.003], [2.588, 9.805, 0.55], [1.3, 10.233, 6.046], [10.603, 8.43, 2.343], [4.537, 7.322, 10.289], [6.777, 1.175, 3.192], [9.247, 1.296, 7.878], [6.188, 4.421, 7.692], [8.291, 6.753, 1.798], [9.958, 9.923, 4.532], [3.538, 11.106, 4.109], [3.455, 4.862, 3.876], [0.872, 5.912, 3.415], [10.483, 7.805, 6.461], [1.49, 8.346, 8.17], [5.746, 1.739, 9.562], [9.173, 6.698, 4.477], [0.19, 8.679, 10.876], [0.326, 10.817, 1.258], [2.437, 4.984, 1.292], [9.033, 2.33, 1.228], [6.256, 8.008, 8.336], [1.489, 9.738, 3.14], [7.78, 8.824, 5.226], [0.311, 1.167, 3.456], [9.114, 10.93, 2.322], [4.83, 0.351, 0.819], [4.114, 9.083, 6.421], [7.042, 10.354, 7.732], [6.968, 9.333, 2.57], [2.872, 1.135, 9.853], [6.791, 8.583, 10.82], [4.927, 10.139, 9.625], [4.725, 3.661, 0.414], [4.107, 2.414, 2.992]]}}, "run_times": ["melt and quench on the learned potential PET-MAD-S 1.6 (with VASP's single points, to correct its pressure), 6 runs (98 to 101 atoms): 4,221 to 10,005 s each on 4 vCPUs (AMD EPYC, Intel Xeon).", "r²SCAN+rVV10 relaxation in VASP, 6 runs (98 to 101 atoms): 419 to 1,630 s each on 16 vCPUs (AMD EPYC, Intel Xeon).", "r²SCAN response to a field in VASP, 4 runs (98 to 101 atoms): 1,886 to 6,066 s each on 16 vCPUs (AMD EPYC, Intel Xeon).", "r²SCAN+rVV10 force constants in VASP, 4 runs (98 to 101 atoms): 1,021 to 2,102 s each on 16 vCPUs (AMD EPYC, Intel Xeon).", "r²SCAN+rVV10 elastic constants in VASP, 6 runs (98 to 101 atoms): 1,782 to 4,962 s each on 16 vCPUs (AMD EPYC, Intel Xeon).", "HSE06 levels in VASP, 4 runs (98 to 101 atoms): 327 to 574 s each on 16 vCPUs (AMD EPYC, Intel Xeon).", "r²SCAN optical spectrum in VASP, 4 runs (98 to 101 atoms): 981 to 1,222 s each on 16 vCPUs (AMD EPYC)."]}